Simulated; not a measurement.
{"formula": "Hf2GaAl", "space_group": "Amm2", "property": "relaxed structure and formation energy", "method": {"name": "r²SCAN", "program": "dft", "known_error": "On alloys and other crystals with few anions or none in our tests, it missed measured formation enthalpies by 0.05 eV per atom and volumes by 1.5% on average. Its competing phases and elements may have used any of our builds. Put on one zero, their energies agreed within 0.13 meV per atom in nine of ten, but about one magnetic run in fifty ended in another state."}, "notes": ["A learned potential took the relaxation's first steps, and DFT finished it. No distortion of lower symmetry was looked for, except any that an order of spins or orbitals brings, so the crystal may be unstable against one.", "The values with spin–orbit coupling rest on a further run, with no atom moved. All the others leave it out.", "The hull is built from a list of measured and predicted phases of these elements, in the same method. Most of those were relaxed by a learned potential and then loosely by DFT, which in a few left the potential's cell as it was.", "In our tests the cohesive energies of 22 transition metals missed by 0.4 eV per atom on average, and a compound carries its elements' errors in proportion.", "The states at the Fermi level are averaged over about 0.1 eV.", "A label such as Hf1 counts that element's sites, in the structure's order.", "The formation energy is relative to hcp Hf, α-Ga and fcc Al.", "Our list of phases has no other structure of this formula, so none was compared."], "values": {"formation_energy_eV_per_atom": -0.505, "energy_above_hull_meV_per_atom": 34, "cohesive_energy_eV_per_atom": 5.29, "band_gap_eV": 0.0, "states_at_fermi_level_per_eV_per_atom": 0.51, "unenhanced_sommerfeld_coefficient_mJ_per_K2_per_mol_of_atoms": 1.21, "density_g_per_cm3": 10.19, "volume_Å3_per_atom": 18.48, "magnetic_order": "none", "formation_energy_with_spin_orbit_eV_per_atom": -0.507, "band_gap_with_spin_orbit_eV": 0.0, "states_at_fermi_level_with_spin_orbit_per_eV_per_atom": 0.52, "dimensions_of_bonding": 3, "is_polar": true, "nearest_neighbours_Å": {"Ga–Al": 2.58, "Hf–Ga": 2.82, "Hf–Al": 2.83}, "neighbours": {"Hf1": "4 Al at 2.83 Å, 3 Ga (1 at 2.85 and 2 at 3.00 Å) and 6 Hf (4 at 3.27 and 2 at 3.34 Å)", "Hf2": "4 Ga at 2.82 Å, 3 Al (1 at 2.86 and 2 at 2.99 Å) and 6 Hf (4 at 3.27 and 2 at 3.34 Å)", "Ga": "2 Al at 2.58 Å and 7 Hf (4 at 2.82, 1 at 2.85 and 2 at 3.00 Å)", "Al": "2 Ga at 2.58 Å and 7 Hf (4 at 2.83, 1 at 2.86 and 2 at 2.99 Å)"}, "shortest_distances_of_other_pairs_Å": {"Ga–Ga": 3.34, "Al–Al": 3.34}, "lowest_mixture_of_other_formulas": [{"formula": "HfGa", "space_group": "I4_1/amd", "share_of_atoms": 0.5, "formation_energy_eV_per_atom": -0.604, "structure_is_by_analogy": true}, {"formula": "Hf6Al7", "space_group": "R-3m", "share_of_atoms": 0.325, "formation_energy_eV_per_atom": -0.489, "structure_is_from": "Alexandria"}, {"formula": "Hf4Al3", "space_group": "P6/mmm", "share_of_atoms": 0.175, "formation_energy_eV_per_atom": -0.446, "structure_is_from": "the Materials Project"}], "energy_above_that_mixture_meV_per_atom": 34}, "structure": {"cell": {"a": 4.143, "b": 3.343, "c": 10.676}, "sites": [["Hf", "2a", 0, 0, 0], ["Hf", "2b", 0.5, 0, 0.3218], ["Ga", "2a", 0, 0, 0.7335], ["Al", "2b", 0.5, 0, 0.5894]], "relaxed_in": "r²SCAN", "before_relaxation": {"source": "a calculated one from the Alexandria database", "space_group": "Amm2", "cell": {"a": 4.208, "b": 3.306, "c": 10.788}, "sites": [["Hf", "2a", 0, 0, 0], ["Hf", "2b", 0.5, 0, 0.3242], ["Ga", "2a", 0, 0, 0.7345], ["Al", "2b", 0.5, 0, 0.5904]]}}, "notes_on_the_results": {"notes": ["The HfGa in the mixture lies 29 meV per atom below a measured form, which is in space group Pbcm (COD 1522450).", "No lower state came from starting with parallel spins."]}, "run_times": {"relaxation_and_ground_state": ["The learned potential PET-MAD, first guess at the structure, which DFT may not use (4 atoms): 10 s on 4 vCPUs (AMD EPYC).", "r²SCAN single point, 4 runs (4 atoms): from 9 s (480 k-points, light settings) to 15 s (480 k-points, spin-polarised, light settings) on 4 vCPUs (AMD EPYC), summing to 50 s.", "r²SCAN relaxation (4 atoms, 540 k-points, 5 steps): 22 s on 4 vCPUs (AMD EPYC).", "r²SCAN relaxation (4 atoms, 3,000 k-points, 6 steps): 25 s on 16 vCPUs (AMD EPYC).", "r²SCAN single point with band energies (4 atoms, 576 k-points, bands at 490 k-points): 30 s on 4 vCPUs (AMD EPYC).", "r²SCAN single point with density of states (4 atoms, 1,944 k-points): 36 s on 4 vCPUs (AMD EPYC).", "r²SCAN+SOC single point with density of states (4 atoms, 1,944 k-points): 27 s on 16 vCPUs (AMD EPYC).", "Together these used 24 vCPU-minutes."]}}